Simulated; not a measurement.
{"property": "how strain changes a hop's barrier", "host": "rock-salt MgO", "formula": "MgO", "defect": "Ti on a site of Mg paired with a vacancy of Mg", "symbol": "Ti_Mg–v_Mg", "method": "Plane-wave PAW DFT, in a supercell of 160 sites with one k-point away from Γ, Gaussian smearing of 0.01 eV and no symmetry, at 0 K and without vibrations, dispersion or spin–orbit coupling. The starts are the lowest form and the highest saddle of the lowest path for long-range travel that a search with elastic bands had found in r²SCAN, without strain and with an older build. That path keeps the vacancy within 4.3 Å of the guest. r²SCAN relaxed the atoms to 0.005 eV/Å without strain, and to 0.01 at each strain of the series. The saddle, to twice those forces, came from a minimum-mode search that tested its curvature and order once but not its ends, and was mostly followed by relaxations across that mode and our own Newton steps along it. HSE06 and PBEsol each moved the atoms again, without strain. Each method has its own lattice and elastic constants, and its cutoff's middle is 570 eV in r²SCAN, 510 eV in HSE06 and 510 eV in PBEsol. Each relaxed cell was searched for lower electronic states. A strained one starts from the unstrained structure and magnetic order, so another form may come lower under strain. Dipoles come from the stress less the perfect supercell's, averaged over the defect's own symmetry.", "known_error": "This kind missed its check against measurements. The main methods missed five measured migration volumes, all small, by 93% of their mean size on average. Only one was in a host with a gap, germanium, where r²SCAN has the right sign but over twice the size. No saddle's anisotropy was checked. A migration volume can depend on the supercell's size, mostly in oxides and Ge. In r²SCAN a larger supercell changed 13 of 77 migration volumes by over 10% and 0.5 Å³, with a median of 19% among those. Ten of them were among the 32 in oxides, and two among the five in Ge.", "definitions": "Strain and stress are positive in tension. The conventional cell's a lies along x and its b in the plane of x and y, and tensors are listed as xx, yy, zz, yz, xz and xy. The elastic dipole is minus the formation energy's slope in the strain, with the atoms' chemical potentials fixed. The relaxation volume is that energy's slope in the pressure, where 1 Å³ is 6.24 meV/GPa. It's the crystal's change of volume at a fixed number of sites. An atom's listed neighbours are only its nearest, and may leave out bonds that are over about a tenth longer. So these volumes and the series leave out the new site that a vacancy's atom may take elsewhere, which its formation volume and enthalpy would include. The barrier is the saddle's energy over the lowest form's, which needn't lie beside it, and leaves out the defect's formation. The migration dipole is the saddle's less the mean over the lowest form's orientations, and a positive migration volume means that pressure raises the barrier. Under biaxial strain the crystal is a film on the named plane with a free face, and under uniaxial stress a bar along the named direction with free sides, both by linear elasticity. Slopes are for the printed orientation under each equivalent plane or direction. The series takes at each sign the one that lowers the energy most, as if the defect could turn, and does so for the form and the saddle separately, so it gives the easiest copy of this hop, which needn't be enough for long-range travel. The barrier's slopes hold only while a strain splits the lowest form's orientations by less than kT.", "notes": ["This charge needn't be the stable one at a given Fermi level.", "The series changes the barrier by more than the margin at which the search met another form. No such rival was strained, so at the larger strains this needn't be the barrier to travel."], "host_crystal": {"space_group": "Fm-3m", "a_b_c_Å": {"r²SCAN": [4.204, 4.204, 4.204], "HSE06": [4.202, 4.202, 4.202], "PBEsol": [4.215, 4.215, 4.215]}, "volume_per_atom_Å3": {"r²SCAN": 9.29, "HSE06": 9.27, "PBEsol": 9.36}, "bulk_modulus_GPa": {"r²SCAN": 167, "HSE06": 167, "PBEsol": 157}, "elastic_constants_in_r²SCAN_GPa": {"C11": 310, "C12": 95, "C44": 157}, "band_gap_eV": {"r²SCAN": 5.69, "HSE06": 6.55, "PBEsol": 4.62}, "gap_under_pressure_meV_per_GPa": {"r²SCAN": 61.2, "HSE06": 64.5, "PBEsol": 61.0}}, "lowest_form": {"charge": 0, "net_spin_μB": 0, "structure_in_r²SCAN": {"point_group_within_0.1_Å": "mm2", "in_words": "One Ti has 6 O at 1.88 to 2.12 Å, and lies on a site of Mg, which in the perfect crystal has 6 neighbours at a mean 2.10 Å. A site of Mg, which in the perfect crystal has 6 neighbours at a mean 2.10 Å, is empty, with 6 O at 2.21 to 2.24 Å from its middle.", "nearest_atoms_Å": ["Ti -1.00 -1.00 0.00", "O -1.20 0.86 0.00", "O 0.86 -1.20 0.00", "O -1.09 -1.09 -2.00", "O -1.09 -1.09 2.00", "O -3.12 -1.11 0.00", "O -1.11 -3.12 0.00", "O 0.99 3.24 0.00", "O 3.24 0.99 0.00", "O 0.99 0.99 2.24", "O 0.99 0.99 -2.24"]}, "Bader_charges_and_volumes_in_r²SCAN": "Ti +2.30 e and 6.9 Å³; the perfect host's Mg +1.74 e and 4.4 Å³; the perfect host's O -1.74 e and 14.1 Å³", "elastic_dipole_eV": {"r²SCAN": [0.2, 0.2, 2.2, 0.0, 0.0, 0.7], "HSE06": [0.3, 0.3, 2.2, 0.0, 0.0, 0.8], "PBEsol": [-0.3, -0.3, 1.5, 0.0, 0.0, 0.8]}, "relaxation_volume_Å3": {"r²SCAN": 0.8, "HSE06": 0.9, "PBEsol": 0.3}}, "saddle": {"charge": 0, "net_spin_μB": 0, "structure_in_r²SCAN": {"point_group_within_0.1_Å": "mm2", "in_words": "One Ti lies between the sites, with 4 O at 1.79 to 1.90 Å and 2 Mg at 2.51 Å. A site of Mg, which in the perfect crystal has 6 neighbours at a mean 2.10 Å, is empty, with 1 O at 1.92 Å and 5 O at 2.15 to 2.27 Å from its middle. A site of Mg, which in the perfect crystal has 6 neighbours at a mean 2.10 Å, is empty, with 1 O at 1.91 Å and 5 O at 2.14 to 2.27 Å from its middle. The host's other largest moves are Mg by 0.32 Å and Mg by 0.32 Å.", "nearest_atoms_Å": ["Ti 0.00 0.00 -0.33", "O -1.20 1.21 0.19", "O 1.21 -1.21 0.20", "O -0.90 -0.90 -1.74", "O 0.90 0.90 -1.74", "O 1.01 1.01 2.31", "O -1.01 -1.01 2.31", "O -3.27 -1.02 0.16", "O 3.28 1.03 0.16", "O 1.03 3.29 0.16", "O -1.02 -3.29 0.16", "Mg -1.23 1.24 -2.13", "Mg 1.24 -1.23 -2.13"]}, "Bader_charges_and_volumes_in_r²SCAN": "Ti +2.20 e and 8.1 Å³", "elastic_dipole_eV": {"r²SCAN": [10.8, 10.8, 6.6, 0.0, 0.0, -8.3], "HSE06": [11.0, 11.0, 7.7, 0.0, 0.0, -7.9], "PBEsol": [10.1, 10.1, 6.1, 0.0, 0.0, -7.6]}, "relaxation_volume_Å3": {"r²SCAN": 9.0, "HSE06": 9.5, "PBEsol": 8.9}}, "hop": {"largest_moves_between_its_ends": "Ti by (1.9, 1.9, 0.0) Å", "barrier_eV": {"r²SCAN": 3.13, "HSE06": 3.09, "PBEsol": 2.95}, "migration_dipole_eV": {"r²SCAN": [9.9, 9.9, 5.8, 0.0, 0.0, -8.3], "HSE06": [10.1, 10.1, 6.8, 0.0, 0.0, -7.9], "PBEsol": [9.7, 9.7, 5.8, 0.0, 0.0, -7.6]}, "migration_volume_Å3": {"r²SCAN": 8.2, "HSE06": 8.6, "PBEsol": 8.6}, "slopes_of_the_barrier": {"meV_per_%_of_biaxial_strain": {"(0 0 1)": {"r²SCAN": -163, "HSE06": -159, "PBEsol": -159}, "(0 1 0), (1 0 0)": {"r²SCAN": -96, "HSE06": -105, "PBEsol": -95}}, "meV_per_%_of_strain_under_uniaxial_stress": {"[1 1 0]": {"r²SCAN": 9, "HSE06": 7, "PBEsol": 6}, "[1 -1 0]": {"r²SCAN": -164, "HSE06": -159, "PBEsol": -155}, "[1 0 -1], [0 1 1], [1 0 1], [0 1 -1]": {"r²SCAN": -46, "HSE06": -50, "PBEsol": -44}}}, "classical_rates_with_an_assumed_prefactor_of_1e13_per_s": {"at_400_°C": {"log10_of_hops_per_s": {"r²SCAN": -10.4, "HSE06": -10.1, "PBEsol": -9.1}, "factor_at_1_GPa_of_pressure": {"r²SCAN": 0.41, "HSE06": 0.39, "PBEsol": 0.4}, "range_of_the_methods_in_decades": 1.3}}}, "agreement_of_the_methods": "Each of the defect's volumes and slopes has 3 methods. Of the 8 that aren't close to zero, they agree on every sign, and their range is a median 8% of the largest size.", "series_in_r²SCAN": {"hydrostatic_pressure": {"volume_change_%": [-1.5, 0.0, 1.5], "pressure_GPa": [2.58, 0.0, -2.42], "lowest_form": {"change_in_formation_energy_meV": [11, 0, -15], "mean_distance_from_Ti_to_its_4_nearest_O_Å": [1.935, 1.939, 1.943], "mean_distance_from_an_empty_site_of_Mg_to_its_neighbours_Å": [2.211, 2.227, 2.244]}, "saddle": {"change_in_formation_energy_meV": [137, 0, -145], "mean_distance_from_Ti_to_its_4_nearest_O_Å": [1.843, 1.843, 1.843], "mean_distance_from_an_empty_site_of_Mg_to_its_neighbours_Å": [2.162, 2.175, 2.189]}, "barrier_eV": [3.251, 3.125, 2.995]}, "biaxial_strain_on_(0 0 1)_unless_another_is_named": {"strain_%": [-2.0, -1.0, 0.0, 1.0, 2.0], "stress_GPa": [-7.88, -3.7, 0.0, 3.26, 6.12], "volume_change_per_unit_strain": 1.39, "lowest_form": {"plane": ["(0 0 1)", "(0 0 1)", null, "(0 1 0)", "(0 1 0)"], "change_in_formation_energy_meV": [-53, -18, 0, -31, -76], "mean_distance_from_Ti_to_its_4_nearest_O_Å": [1.937, 1.938, 1.939, 1.944, 1.949], "mean_distance_from_an_empty_site_of_Mg_to_its_neighbours_Å": [2.198, 2.213, 2.227, 2.242, 2.257]}, "saddle": {"plane": ["(0 1 0)", "(0 1 0)", null, "(0 0 1)", "(0 0 1)"], "change_in_formation_energy_meV": [124, 84, 0, -187, -394], "mean_distance_from_Ti_to_its_4_nearest_O_Å": [1.848, 1.845, 1.843, 1.846, 1.848], "mean_distance_from_an_empty_site_of_Mg_to_its_neighbours_Å": [2.152, 2.164, 2.175, 2.189, 2.202]}, "barrier_eV": [3.302, 3.227, 3.125, 2.969, 2.808]}, "uniaxial_stress_along_[1 1 0]_unless_another_is_named": {"strain_%": [-1.0, 0.0, 1.0], "stress_GPa": [-3.4, 0.0, 3.19], "volume_change_per_unit_strain": 0.66, "lowest_form": {"direction": ["[1 -1 0]", null, "[1 0 -1]"], "change_in_formation_energy_meV": [-15, 0, -14], "mean_distance_from_Ti_to_its_4_nearest_O_Å": [1.939, 1.939, 1.942], "mean_distance_from_an_empty_site_of_Mg_to_its_neighbours_Å": [2.222, 2.227, 2.234]}, "saddle": {"direction": ["[1 1 0]", null, "[1 -1 0]"], "change_in_formation_energy_meV": [-10, 0, -174], "mean_distance_from_Ti_to_its_4_nearest_O_Å": [1.843, 1.843, 1.846], "mean_distance_from_an_empty_site_of_Mg_to_its_neighbours_Å": [2.168, 2.175, 2.181]}, "barrier_eV": [3.13, 3.125, 2.965]}}, "run_times": ["r²SCAN relaxation and search for lower states of the perfect supercell, in the DFT code (160 atoms): 104 s on 8 vCPUs (AMD EPYC).", "r²SCAN relaxation and search for lower states, in the DFT code (159 atoms): 213 s on 8 vCPUs (Intel Xeon).", "r²SCAN relaxations and searches for lower states under strain of the perfect supercell, in the DFT code, 6 runs (160 atoms): 143 to 324 s each on 8 vCPUs (AMD EPYC).", "r²SCAN relaxations and searches for lower states under strain, in the DFT code (159 atoms): 2,773 s on 8 vCPUs (Intel Xeon).", "r²SCAN saddle search and search for lower states, in the DFT code (159 atoms): 370 s on 8 vCPUs (AMD EPYC).", "r²SCAN saddle searches and searches for lower states under strain, in the DFT code (159 atoms): 1,173 s on 8 vCPUs (AMD EPYC).", "HSE06 relaxation and search for lower states of the perfect supercell, in the DFT code (160 atoms): 27 s on one H100.", "HSE06 relaxation and search for lower states, in the DFT code (159 atoms): 1,300 s on 16 vCPUs (AMD EPYC 9755).", "HSE06 saddle search and search for lower states, in the DFT code (159 atoms): 1,138 s on 16 vCPUs (Intel Xeon).", "PBEsol relaxation and search for lower states of the perfect supercell, in the DFT code (160 atoms): 60 s on 8 vCPUs (AMD EPYC).", "PBEsol relaxation and search for lower states, in the DFT code (159 atoms): 224 s on 8 vCPUs (Intel Xeon).", "PBEsol saddle search and search for lower states, in the DFT code (159 atoms): 226 s on 8 vCPUs (Intel Xeon)."]}